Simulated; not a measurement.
{"material": "amorphous Hf₃₉Si₃₈Zr₂₃ oxide", "family": "amorphous high-κ oxides", "design": {"base": "Hf", "second": "Si", "second_percent": 38, "third": "Zr", "third_percent": 23, "fourth": null, "fourth_percent": 0, "nitrogen": 0}, "nominal_atomic_percent": {"Hf": 13.0, "O": 66.67, "Si": 12.67, "Zr": 7.67}, "method": "One cell of this glass, which learned potentials quenched from the melt and DFT then relaxed. One cell's values scatter about the glass's. Springs kept the hot anions from pairing. So fast a quench leaves more disorder than a real glass has, and the composition may really crystallise or unmix. VASP then calculated the cells in r²SCAN+rVV10 at one k-point, without spin. A cell counts as relaxed if no force is over 0.15 eV/Å. A learned potential proposes how the ions follow a strain or a field, and directions in which it slides are pinned. That can leave one cell's modulus a fifth too high. The moduli are Voigt's averages, an upper bound. Neighbours are counted within 1.32 times the cation's usual distance to its three nearest anions, and their means are over the cations. The mean bond length averages each kind of bond's median. The formation energy is from the elements' crystals and molecules, whose runs had their own cutoff and k-meshes, with no correction. The electrons' responses are plain r²SCAN's. The spectrum is of independent electrons on a finer mesh, with the empty bands raised by HSE06's shift. Tauc's line is fitted where α is 30,000 to 200,000 per cm, and no gap is given where it ends well below the cells' lowest transitions. The index is at 633 nm, from ε∞ in a finite field, with that spectrum's dispersion.", "check_against_measurements": {"summary": "Against measurements on dense films and bulk glasses of oxides and oxynitrides, this method's mean error, and its root-mean-square error in a change, were: density 1% low and 5% (45 cases); Young's modulus 18% low and 21% (29 cases); index 1% high and 3% (34 cases); dielectric constant κ 3% low and 37% (76 cases); Tauc gap 13% low and 23% (31 cases, and 1 with no value). Over amorphous materials of all sorts, they were 1% high and 2% for 50 bond lengths, and 1% high and 13% for 53 coordination numbers. No formation energy or thermal conductivity was compared.", "properties": {"density": {"bar": "met", "least_change_taken_as_resolved": "12%"}, "Young's modulus": {"bar": "missed, with an error in a change of 21% (23% among films), against a bar of 11% and 64% for predicting no change", "least_change_taken_as_resolved": "26%"}, "refractive index": {"bar": "missed, with an error in a change of 4.1% among films, against a bar of 3.5% and 19% for predicting no change", "least_change_taken_as_resolved": "7%"}, "dielectric constant κ": {"bar": "missed, with an error in a change of 37% (45% among films), against a bar of 15% and 90% for predicting no change", "least_change_taken_as_resolved": "57%"}, "Tauc gap": {"bar": "missed, with an error in a change of 23%, against a bar of 9% and 39% for predicting no change", "least_change_taken_as_resolved": "26%"}, "mean bond length": {"bar": "missed, with an error in a change of 2.7% among films, against a bar of 2% and 22% for predicting no change", "least_change_taken_as_resolved": "4%"}, "mean coordination number": {"bar": "missed, with an error in a change of 13% (15% among films), against a bar of 10% and 69% for predicting no change", "least_change_taken_as_resolved": "17%"}}}, "atoms_in_the_cell": {"Hf": 13, "O": 68, "Si": 13, "Zr": 8}, "density_g_per_cm3": 5.792, "youngs_modulus_gpa": 120.172, "mean_coordination": 5.441, "mean_bond_length_angstrom": 1.982, "formation_energy_ev_per_atom": -3.397, "bulk_modulus_gpa": 79.075, "shear_modulus_gpa": 48.196, "failures": [], "structure_from_the_learned_potential": {"cubic_cell_side_angstrom": 11.001, "positions_angstrom": {"Hf": [[7.341, 1.059, 3.69], [6.24, 6.326, 10.183], [2.227, 9.397, 3.971], [6.739, 0.74, 9.22], [7.134, 7.312, 3.142], [4.225, 7.862, 1.741], [1.194, 4.085, 3.415], [10.121, 9.109, 4.342], [3.718, 5.754, 4.331], [4.847, 3.105, 2.573], [9.029, 3.394, 9.764], [1.509, 1.504, 0.693], [4.515, 0.187, 6.157]], "O": [[5.279, 6.402, 3.14], [7.485, 2.22, 10.715], [3.305, 1.588, 1.845], [1.248, 8.747, 9.523], [6.887, 4.443, 9.791], [10.744, 1.256, 10.776], [4.385, 6.86, 5.925], [9.194, 10.121, 10.626], [7.839, 10.202, 8.171], [3.724, 8.899, 10.728], [3.057, 7.531, 3.421], [7.65, 10.97, 2.067], [6.092, 8.605, 1.998], [9.093, 0.102, 4.741], [5.348, 2.206, 9.461], [6.82, 3.06, 2.968], [0.477, 10.671, 3.554], [5.817, 8.681, 7.115], [10.817, 1.295, 6.279], [8.501, 5.748, 2.613], [6.694, 7.944, 5.004], [10.86, 3.76, 9.309], [10.629, 5.226, 6.69], [6.236, 10.28, 10.536], [8.68, 8.61, 3.001], [1.353, 7.163, 7.017], [4.876, 6.502, 0.499], [10.262, 7.132, 0.983], [7.717, 7.013, 0.619], [10.712, 10.604, 8.397], [6.052, 3.869, 6.938], [8.504, 6.486, 7.747], [1.616, 5.618, 4.896], [1.049, 9.239, 5.566], [1.75, 10.531, 0.406], [4.205, 2.117, 6.229], [9.298, 9.223, 6.357], [3.619, 9.865, 2.306], [0.586, 8.292, 3.012], [0.846, 5.634, 2.239], [9.164, 4.726, 0.258], [1.554, 2.406, 4.984], [3.176, 4.304, 2.93], [4.16, 9.29, 5.173], [7.906, 2.614, 5.286], [7.294, 1.537, 7.368], [5.077, 10.887, 8.15], [3.284, 8.723, 7.878], [3.176, 0.3, 4.255], [9.084, 2.062, 3.064], [6.87, 8.052, 9.35], [10.376, 7.201, 5.066], [2.233, 0.308, 6.877], [6.228, 0.223, 5.23], [2.074, 2.777, 10.329], [3.541, 4.7, 6.494], [2.214, 5.028, 8.905], [8.573, 3.853, 7.623], [1.905, 7.791, 0.928], [4.748, 6.753, 8.857], [10.424, 3.786, 4.258], [5.273, 3.649, 0.745], [0.759, 2.394, 2.348], [4.991, 4.033, 4.558], [8.213, 5.211, 5.409], [1.633, 2.744, 7.693], [9.029, 1.322, 8.998], [5.337, 1.083, 2.934]], "Si": [[0.656, 7.174, 1.839], [1.434, 1.723, 6.479], [4.672, 3.623, 6.11], [3.88, 0.389, 2.792], [9.011, 6.103, 1.056], [6.122, 3.143, 10.496], [10.02, 0.222, 9.781], [7.394, 3.008, 6.753], [9.024, 5.296, 6.796], [2.078, 9.062, 10.841], [0.479, 6.356, 5.861], [5.232, 8.203, 5.691], [1.465, 3.598, 9.064]], "Zr": [[7.795, 8.348, 7.426], [7.682, 9.56, 0.83], [8.509, 3.967, 3.765], [4.976, 9.049, 9.078], [9.115, 0.234, 6.904], [1.424, 9.403, 7.582], [10.71, 1.46, 4.067], [3.151, 6.323, 7.75]]}}, "structure_relaxed_by_dft": {"cubic_cell_side_angstrom": 10.889, "positions_angstrom": {"Hf": [[7.419, 0.896, 3.485], [5.85, 6.301, 10.334], [1.725, 9.367, 3.539], [6.189, 0.971, 9.04], [6.944, 7.166, 2.881], [3.952, 7.789, 1.67], [1.219, 4.082, 3.257], [9.509, 8.754, 4.468], [3.612, 5.936, 4.381], [4.818, 3.002, 3.003], [9.319, 2.905, 9.954], [1.476, 1.261, 0.778], [4.657, 0.244, 5.788]], "O": [[5.013, 6.662, 3.088], [7.33, 2.224, 10.417], [3.248, 1.585, 2.015], [1.467, 8.137, 9.09], [6.355, 4.525, 9.842], [10.419, 1.17, 10.724], [4.54, 6.921, 5.913], [9.046, 9.759, 10.085], [7.517, 10.464, 8.106], [3.662, 8.714, 10.496], [2.747, 7.596, 3.391], [7.469, 0.177, 1.654], [5.898, 8.437, 1.566], [9.139, 10.848, 4.338], [4.9, 2.307, 9.765], [6.759, 2.834, 3.544], [0.8, 0.053, 2.656], [6.326, 8.311, 7.253], [10.678, 1.15, 6.054], [8.451, 5.603, 2.833], [7.036, 7.529, 4.861], [0.051, 3.811, 9.399], [10.726, 5.139, 6.847], [5.924, 10.323, 10.314], [8.295, 8.635, 2.758], [1.457, 7.204, 6.642], [4.299, 6.211, 0.567], [9.905, 6.866, 0.841], [7.387, 6.432, 0.854], [0.072, 10.257, 8.401], [6.001, 4.036, 6.967], [8.879, 6.664, 8.051], [1.533, 5.535, 4.767], [0.646, 9.367, 5.2], [1.569, 10.312, 10.785], [4.478, 2.297, 5.492], [8.981, 9.261, 6.404], [3.406, 9.802, 2.062], [0.087, 8.233, 2.862], [0.801, 5.647, 2.144], [9.028, 4.274, 0.532], [1.584, 2.284, 4.809], [3.214, 4.287, 3.119], [5.04, 9.298, 5.101], [8.336, 2.55, 5.718], [7.104, 1.957, 7.58], [4.89, 10.874, 7.785], [3.368, 8.748, 7.559], [3.114, 10.844, 4.271], [8.996, 2.138, 3.054], [6.819, 8.075, 9.738], [10.099, 6.945, 5.11], [2.294, 0.317, 6.672], [6.74, 0.387, 5.419], [2.05, 2.47, 10.227], [3.499, 4.742, 6.338], [2.415, 4.865, 8.827], [8.593, 3.966, 8.154], [1.655, 7.816, 0.869], [4.698, 6.847, 8.767], [10.41, 3.75, 4.268], [5.505, 3.464, 1.247], [0.649, 2.55, 2.118], [5.223, 4.523, 4.506], [8.168, 4.909, 6.033], [1.579, 2.669, 7.565], [9.326, 1.271, 8.588], [5.262, 0.828, 3.223]], "Si": [[0.385, 7.12, 1.696], [1.355, 1.652, 6.332], [4.79, 3.83, 5.942], [3.794, 0.278, 2.812], [8.808, 5.696, 1.183], [5.963, 3.166, 10.622], [10.028, 0.088, 9.507], [7.521, 3.405, 6.925], [9.182, 5.299, 7.292], [2.011, 8.803, 10.438], [0.467, 6.212, 5.785], [5.755, 8.016, 5.757], [1.587, 3.463, 9.005]], "Zr": [[8.202, 8.575, 8.194], [7.404, 9.484, 0.61], [8.482, 3.891, 4.091], [4.954, 9.0, 8.834], [8.529, 0.549, 6.58], [1.455, 9.335, 7.252], [10.708, 1.413, 3.866], [3.11, 6.349, 7.715]]}}, "run_times": ["melt and quench on the learned potential PET-MAD-S 1.6 (with VASP's single points, to correct its pressure), 6 runs (96 to 102 atoms): 6,240 to 8,439 s each on 4 vCPUs (AMD EPYC).", "r²SCAN+rVV10 relaxation in VASP, 6 runs (96 to 102 atoms): 288 to 3,905 s each on 16 vCPUs (AMD EPYC, Intel Xeon).", "r²SCAN response to a field in VASP, 4 runs (96 to 102 atoms): 1,458 to 2,022 s each on 16 vCPUs (AMD EPYC, Intel Xeon).", "r²SCAN+rVV10 force constants in VASP, 4 runs (96 to 102 atoms): 448 to 1,258 s each on 16 vCPUs (AMD EPYC, Intel Xeon).", "r²SCAN+rVV10 elastic constants in VASP, 6 runs (96 to 102 atoms): 893 to 2,011 s each on 16 vCPUs (AMD EPYC, Intel Xeon).", "HSE06 levels in VASP, 4 runs (96 to 102 atoms): 255 to 312 s each on 16 vCPUs (AMD EPYC).", "r²SCAN optical spectrum in VASP, 4 runs (96 to 102 atoms): 522 to 789 s each on 16 vCPUs (AMD EPYC, Intel Xeon)."]}